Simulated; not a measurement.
{"material": "amorphous SiO₂/largely crystalline HfO₂ with an oxide layer of 50% Ac and 50% P", "family": "dipole layers between amorphous silica and largely crystalline hafnia", "design": {"dopant": "P", "codopant": "Ac", "share": 50}, "added_cations_1e14_per_cm2": {"Ac": 3.63, "P": 3.63}, "method": "Learned potentials made this structure. NEP89 quenched the two films, and PET-MAD relaxed them, and then, with every mass set to 25 u, melted the middle of the stack at 5000 K, held it at 3200 K for 4.5 ps, cooled it to 1400 K in 9 ps and then to 100 K, and relaxed it. r²SCAN at 500 eV (PAW, Γ point, dipole correction) then relaxed it for up to 12 steps, towards 0.12 eV/Å. Atoms tagged 0 stayed where the potentials put them, and those tagged 2 moved as one body. The undoped stacks' and crystalline oxides' values were calculated beforehand in the DFT code, with the same PAW files. A threshold shift is the vacuum step of a blank, which is the same stack with a layer of HfO₂, less this stack's. In trials with P alone, no chain of bonds joined the silica to the hafnia in 3 of 16 cells. The shift of such a cell is that of two separate faces with the oxide between them, and not of a bonded gate stack.", "check_against_measurements": "This method missed its check: for six elements, differences between mean shifts were 0.32 V off, where 0.25 was allowed and predicting no change gives 0.44. That supports a large change's direction, and not its size. The other quantities are unchecked. No measured shift was compared for Ac. No measured shift was compared for P.", "limits": "There is no silicon channel, gate metal or fixed charge, and the layer was put at the interface by hand. The potentials have no explicit long-range electrostatics. PET-MAD's energies favour large dipoles more than r²SCAN's do, so it probably exaggerates differences between layers. The slab's free faces can set its gap. The melt's height is fixed by an assumed volume for each oxide, which the added thickness mostly repeats.", "note": "This is one small glass. Its step scatters from glass to glass by 0.6 to 1.2 V, depending on the layer, so only the mean of many is a prediction. A state's shares are as the DFT code divides it among the atoms, and another division would give other shares.", "zero_of_the_shifts": "The blank only adds HfO₂ to HfO₂, which should shift nothing, yet its vacuum step lies 0.26 ± 0.05 V from that of the stack with no layer, for an unknown cause. So the zero of these shifts is unsure by about that much, and those from the blank were mostly more negative than the measured ones.", "threshold_shift_of_all_cells_V": {"mean": -0.328, "standard_error": 0.091, "cells": 127, "mean_from_the_stack_with_no_layer": -0.067}, "r2SCAN": {"vacuum_step_hafnia_less_silica_eV": -0.637, "slab_gap_eV": 4.499, "highest_filled_state_shares": {"O": 0.95, "Si": 0.0, "Hf": 0.04, "Ac": 0.01, "P": 0.0}, "lowest_empty_state_shares": {"O": 0.39, "Si": 0.0, "Hf": 0.61, "Ac": 0.0, "P": 0.0}, "threshold_shift_V": -0.922, "largest_force_left_eV_per_angstrom": 0.108, "dopants": {"Ac": {"effective_coordination_number": 5.31, "oxygen_bond_angstrom": 2.513, "share_of_its_oxygens_on_Si": 0.21, "share_of_its_oxygens_on_Hf": 0.42}, "P": {"effective_coordination_number": 3.91, "oxygen_bond_angstrom": 1.54, "share_of_its_oxygens_on_Si": 0.0, "share_of_its_oxygens_on_Hf": 0.47}}, "Si_O_Si_bridges": 47, "oxygens_on_one_Si": 2, "O_O_bonds": 0}, "structure_from_the_learned_potentials": {"cell_angstrom": [10.5, 10.5, 30.0], "elements": "O O Si O O O O Si Si O O Si O O O Si O O Si Si Si O O Si O O O Si O O Si Si O O O O O Si Si O O O Si Si O O Si O O Si O O O O O O O O O Si O Si Si O O O O Si Si O O Si O Hf O Hf O Hf Hf O O Hf Hf O O O O Hf O O O O O O O Hf O Hf O Hf O Hf O O Hf O O Hf O O O Hf O Hf O O O O O Hf O O O Hf O O O O Hf Hf O Hf Hf Hf O O O Hf O O O O O Hf O O Ac O O P O O P Ac O P O O O O P Ac O O O O Ac O", "tags": "011101000101001110010010000011001100010010101110111010100001101011110111112211121121222211222112111112122111222222221111121112121221121222211222111111111111111111111111", "positions_angstrom": [[2.293, 9.936, 7.094], [7.668, 0.603, 10.091], [5.076, 7.523, 11.907], [1.447, 5.491, 12.913], [10.026, 10.475, 7.299], [8.972, 6.304, 11.931], [7.614, 9.796, 5.99], [3.198, 8.731, 6.499], [0.568, 2.601, 8.567], [3.799, 1.229, 12.357], [9.346, 1.275, 5.202], [3.864, 10.333, 11.522], [1.461, 1.271, 8.574], [9.196, 4.045, 5.333], [5.922, 2.7, 12.14], [6.678, 6.621, 9.576], [0.033, 7.403, 14.623], [6.15, 9.936, 8.146], [1.002, 10.329, 7.993], [7.365, 2.824, 12.885], [3.392, 6.002, 7.376], [3.493, 7.612, 7.652], [7.601, 4.492, 13.071], [0.441, 7.893, 5.699], [5.853, 1.203, 6.184], [0.282, 7.858, 7.341], [1.754, 5.787, 7.442], [6.083, 5.442, 6.641], [8.112, 7.456, 9.784], [4.899, 0.162, 10.288], [0.398, 6.431, 8.151], [9.341, 2.633, 6.123], [6.898, 5.331, 10.585], [3.876, 2.97, 10.352], [2.081, 8.043, 5.427], [0.166, 2.857, 7.025], [4.703, 9.292, 6.018], [3.036, 4.152, 9.615], [6.062, 10.117, 6.529], [10.09, 9.16, 5.118], [3.65, 3.945, 12.733], [6.029, 2.026, 8.645], [2.88, 5.332, 12.281], [9.2, 10.286, 5.894], [0.864, 9.386, 9.289], [1.523, 3.72, 9.218], [0.704, 9.724, 10.848], [9.614, 5.577, 7.555], [10.232, 0.497, 11.118], [4.322, 2.716, 11.909], [9.706, 2.395, 9.457], [6.267, 6.156, 8.084], [2.87, 5.37, 10.66], [4.55, 5.86, 6.174], [2.27, 9.881, 11.376], [10.116, 6.56, 5.187], [7.469, 5.895, 5.868], [5.995, 3.833, 6.645], [8.076, 2.392, 7.102], [6.191, 0.553, 9.346], [4.594, 9.048, 12.286], [9.087, 5.544, 5.979], [9.005, 1.451, 10.585], [3.85, 4.76, 8.345], [10.297, 8.463, 11.392], [3.862, 6.652, 12.608], [5.424, 7.426, 10.306], [9.508, 7.238, 10.671], [6.465, 2.39, 7.127], [8.519, 2.4, 11.806], [0.142, 6.53, 9.732], [7.42, 5.75, 12.07], [7.491, 2.476, 20.525], [8.325, 0.701, 20.649], [4.625, 0.574, 22.873], [8.117, 1.835, 24.452], [4.626, 9.99, 19.138], [1.002, 5.564, 20.611], [3.132, 3.338, 19.296], [6.363, 2.986, 24.88], [7.835, 5.159, 18.863], [8.896, 6.659, 17.708], [9.863, 4.421, 23.349], [6.37, 4.951, 21.122], [4.624, 5.823, 22.867], [9.87, 0.545, 24.826], [1.113, 0.579, 22.868], [4.619, 7.083, 24.449], [2.647, 1.773, 20.566], [2.745, 8.561, 17.366], [9.872, 8.236, 24.879], [8.12, 8.551, 23.065], [4.622, 8.55, 23.06], [10.383, 1.017, 16.977], [1.189, 4.003, 19.457], [4.618, 1.836, 24.452], [6.344, 10.146, 21.171], [4.512, 5.869, 20.719], [10.074, 1.637, 20.018], [6.544, 3.49, 19.174], [10.028, 6.49, 19.472], [1.114, 1.836, 24.45], [5.212, 6.984, 15.957], [1.114, 3.303, 23.059], [1.116, 7.086, 24.445], [2.913, 9.766, 21.189], [2.964, 4.545, 21.166], [1.016, 0.499, 20.74], [6.373, 0.545, 24.823], [4.617, 3.297, 23.057], [2.866, 5.794, 24.811], [9.87, 9.673, 23.352], [8.113, 5.829, 22.868], [2.865, 4.416, 23.346], [8.114, 3.302, 23.061], [1.108, 5.826, 22.865], [6.926, 7.754, 17.736], [6.407, 9.125, 15.705], [4.888, 7.601, 19.856], [1.515, 10.484, 17.095], [9.927, 8.296, 16.918], [2.867, 8.233, 24.877], [4.936, 2.252, 19.605], [6.466, 8.908, 19.445], [9.788, 4.692, 21.304], [6.368, 5.794, 24.825], [7.688, 7.708, 20.394], [6.367, 8.235, 24.882], [3.075, 8.614, 19.332], [6.372, 9.669, 23.354], [8.125, 0.578, 22.87], [4.462, 0.685, 20.746], [8.224, 5.879, 20.739], [6.366, 4.42, 23.351], [4.696, 4.694, 19.122], [9.864, 2.987, 24.879], [2.867, 0.544, 24.819], [8.118, 7.083, 24.453], [2.866, 2.985, 24.877], [6.442, 6.941, 12.624], [9.867, 9.902, 21.279], [1.119, 8.553, 23.055], [9.863, 5.795, 24.821], [2.87, 9.669, 23.352], [1.446, 9.966, 19.056], [2.672, 4.258, 17.471], [10.085, 5.145, 14.282], [3.522, 2.932, 15.55], [9.091, 9.556, 14.882], [6.543, 7.684, 16.174], [2.882, 1.667, 17.67], [7.764, 6.854, 15.731], [3.79, 1.576, 16.37], [7.659, 0.689, 16.22], [9.742, 5.279, 16.695], [2.47, 4.082, 15.985], [7.581, 2.151, 14.293], [7.587, 2.7, 17.695], [2.784, 5.381, 15.279], [7.749, 10.378, 18.902], [10.17, 8.67, 15.41], [9.968, 3.157, 17.978], [2.488, 6.899, 20.203], [3.1, 0.405, 15.67], [1.053, 9.413, 15.402], [1.08, 3.561, 15.626], [3.098, 7.758, 15.176], [5.247, 1.46, 16.59]]}, "structure_after_r2SCAN": {"cell_angstrom": [10.5, 10.5, 30.0], "elements": "O O Si O O O O Si Si O O Si O O O Si O O Si Si Si O O Si O O O Si O O Si Si O O O O O Si Si O O O Si Si O O Si O O Si O O O O O O O O O Si O Si Si O O O O Si Si O O Si O Hf O Hf O Hf Hf O O Hf Hf O O O O Hf O O O O O O O Hf O Hf O Hf O Hf O O Hf O O Hf O O O Hf O Hf O O O O O Hf O O O Hf O O O O Hf Hf O Hf Hf Hf O O O Hf O O O O O Hf O O Ac O O P O O P Ac O P O O O O P Ac O O O O Ac O", "tags": "011101000101001110010010000011001100010010101110111010100001101011110111112211121121222211222112111112122111222222221111121112121221121222211222111111111111111111111111", "positions_angstrom": [[2.293, 9.936, 7.094], [7.684, 0.599, 10.072], [5.097, 7.577, 11.855], [1.456, 5.483, 12.832], [10.026, 10.475, 7.299], [8.974, 6.348, 11.905], [7.614, 9.796, 5.99], [3.198, 8.731, 6.499], [0.568, 2.601, 8.567], [3.818, 1.268, 12.353], [9.346, 1.275, 5.202], [3.877, 10.378, 11.519], [1.461, 1.271, 8.574], [9.196, 4.045, 5.333], [5.95, 2.716, 12.093], [6.701, 6.657, 9.559], [0.176, 7.594, 14.509], [6.15, 9.936, 8.146], [1.002, 10.329, 7.993], [7.388, 2.87, 12.848], [3.392, 6.002, 7.376], [3.493, 7.612, 7.652], [7.598, 4.535, 13.045], [0.441, 7.893, 5.699], [5.853, 1.203, 6.184], [0.282, 7.858, 7.341], [1.754, 5.787, 7.442], [6.083, 5.442, 6.641], [8.141, 7.484, 9.734], [4.914, 0.184, 10.281], [0.398, 6.431, 8.151], [9.341, 2.633, 6.123], [6.9, 5.377, 10.572], [3.871, 2.968, 10.339], [2.081, 8.043, 5.427], [0.166, 2.857, 7.025], [4.703, 9.292, 6.018], [3.035, 4.159, 9.623], [6.062, 10.117, 6.529], [10.09, 9.16, 5.118], [3.714, 4.008, 12.695], [6.029, 2.026, 8.645], [2.916, 5.385, 12.269], [9.2, 10.286, 5.894], [0.879, 9.386, 9.281], [1.525, 3.723, 9.206], [0.722, 9.749, 10.84], [9.614, 5.577, 7.555], [10.248, 0.524, 11.086], [4.348, 2.753, 11.897], [9.698, 2.4, 9.426], [6.267, 6.156, 8.084], [2.9, 5.396, 10.634], [4.55, 5.86, 6.174], [2.292, 9.926, 11.341], [10.116, 6.56, 5.187], [7.469, 5.895, 5.868], [5.995, 3.833, 6.645], [8.076, 2.392, 7.102], [6.204, 0.558, 9.349], [4.631, 9.102, 12.282], [9.087, 5.544, 5.979], [9.009, 1.467, 10.572], [3.85, 4.76, 8.345], [10.308, 8.493, 11.367], [3.888, 6.717, 12.526], [5.458, 7.499, 10.259], [9.521, 7.27, 10.656], [6.465, 2.39, 7.127], [8.528, 2.448, 11.752], [0.15, 6.536, 9.727], [7.429, 5.792, 12.057], [7.93, 2.893, 20.362], [8.704, 1.098, 20.592], [4.99, 0.979, 22.817], [8.482, 2.241, 24.396], [4.994, 10.333, 19.107], [1.366, 5.913, 20.53], [3.497, 3.692, 19.184], [6.728, 3.392, 24.825], [8.132, 5.541, 18.794], [9.284, 6.986, 17.684], [10.228, 4.827, 23.294], [6.719, 5.307, 21.107], [4.989, 6.229, 22.812], [10.235, 0.95, 24.77], [1.479, 0.984, 22.813], [4.984, 7.488, 24.394], [3.01, 2.132, 20.466], [3.103, 8.841, 17.339], [10.238, 8.642, 24.823], [8.485, 8.957, 23.01], [4.987, 8.956, 23.005], [10.667, 1.202, 16.855], [1.578, 4.404, 19.32], [4.983, 2.241, 24.396], [6.715, 10.534, 21.134], [4.874, 6.204, 20.65], [10.471, 1.982, 19.941], [6.918, 3.822, 18.995], [10.37, 6.856, 19.443], [1.48, 2.242, 24.395], [5.555, 6.955, 16.382], [1.479, 3.708, 23.004], [1.481, 7.492, 24.39], [3.28, 10.142, 21.139], [3.322, 4.897, 21.104], [1.398, 0.833, 20.661], [6.739, 0.951, 24.768], [4.982, 3.703, 23.002], [3.231, 6.199, 24.756], [10.235, 10.079, 23.297], [8.478, 6.234, 22.813], [3.23, 4.822, 23.291], [8.479, 3.707, 23.006], [1.474, 6.232, 22.81], [7.374, 8.274, 17.659], [6.414, 9.076, 15.483], [5.262, 7.931, 19.771], [1.774, 10.652, 16.984], [10.316, 8.585, 16.842], [3.232, 8.639, 24.822], [5.314, 2.592, 19.498], [6.835, 9.255, 19.458], [10.163, 5.055, 21.253], [6.733, 6.199, 24.769], [8.033, 8.04, 20.396], [6.732, 8.641, 24.827], [3.443, 8.955, 19.291], [6.738, 10.074, 23.299], [8.49, 0.984, 22.815], [4.819, 1.064, 20.67], [8.566, 6.2, 20.684], [6.731, 4.826, 23.296], [5.061, 5.039, 19.065], [10.23, 3.393, 24.823], [3.232, 0.95, 24.764], [8.484, 7.489, 24.398], [3.231, 3.391, 24.821], [6.455, 6.998, 12.594], [10.231, 10.287, 21.232], [1.484, 8.959, 23.0], [10.229, 6.2, 24.766], [3.235, 10.075, 23.296], [1.784, 10.263, 18.999], [3.14, 4.563, 17.323], [10.166, 5.336, 14.304], [3.813, 3.142, 15.43], [9.396, 9.788, 14.828], [6.807, 7.8, 16.236], [3.118, 1.942, 17.588], [8.033, 6.995, 15.774], [4.034, 1.816, 16.299], [7.891, 0.8, 16.201], [10.117, 5.585, 16.721], [2.836, 4.376, 15.85], [7.633, 2.184, 14.236], [7.924, 3.011, 17.53], [3.179, 5.624, 15.077], [8.111, 10.729, 18.887], [10.493, 8.879, 15.295], [10.363, 3.39, 17.871], [2.859, 7.263, 20.194], [3.354, 0.637, 15.593], [1.409, 9.552, 15.251], [1.412, 3.887, 15.592], [3.754, 8.076, 15.207], [5.486, 1.657, 16.547]]}, "run_times": ["melt and quench of 2 cells with the learned potential PET-MAD, 64 runs (168 atoms): 2,144 to 7,727 s each on 4 vCPUs (AMD EPYC, Intel Xeon).", "r²SCAN relaxation, 127 runs (168 atoms): 392 to 2,006 s each on 16 vCPUs (AMD EPYC, Intel Xeon).", "HSE06 single point, 4 runs (168 atoms): 931 to 1,715 s each on 16 vCPUs (AMD EPYC, Intel Xeon)."]}